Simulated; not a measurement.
{"property": "core-level binding energies and their shifts (XPS)", "surface": "bare amorphous InGaZnO₄", "species": "Si(OEt)4 (tetraethoxysilane), after a reaction on the surface. It is split into C6H15O3Si (bonded to the surface's O and Zn) and C2H5O (bonded to the surface's Zn). Within the adsorbate 1 Si–O bond opened. Within the slab 1 Zn–O bond opened.", "structure_from": "r²SCAN+rVV10 in our DFT code relaxed it, after a search with a learned potential. That search was for the whole adsorbate and met this product on the way, so other products may lie lower, and the barrier to it wasn't calculated. In that functional it lies at -3.16 eV from the clean slab and the free adsorbate.", "series": ["Core levels of the products of the adsorption of the compounds SiX4 on bare amorphous InGaZnO₄, changing the ligands"], "slab": "The slab was cut from a glass that the learned potential PET-MAD-S 1.6 quenched from the melt, and that r²SCAN+rVV10 relaxed to zero stress. Its lower part is held, and carries three split water molecules. That potential placed the water, and annealed the slab, and r²SCAN+rVV10 then chose among several forms. Here its cell has 55 O, 12 Zn, 12 In, 12 Ga, 26 H, Si and 8 C in all, on 1.16 nm², which makes 0.86 of the added species per nm². This is one patch of 1.2 nm² of one glass, whose sites differ from each other and from other patches'.", "definition": "A binding energy is the energy that takes one electron out of that atom's core shell, with the other electrons relaxed and the nuclei held, as in the main line of an X-ray photoelectron spectrum (XPS). It counts from the clean face's vacuum level, with the substrate's own lines held where they are on the clean face, as spectra are aligned in practice. A measured spectrum counts from the sample's Fermi level, and so lies several eV lower, so it's the distances between the lines here, the substrate's included, that compare with one. A shift is this line less the other, so that a positive one is a higher binding energy. Its initial-state part is the change in the depth of the shell's Kohn–Sham level without a hole, and its final-state part is the rest, which is negative where the hole is better screened. Satellites, multiplets and vibrations are left out.", "method": "Plane-wave PAW DFT in VASP 6.6.1, in r²SCAN, HSE06 and PBEsol, all on that one structure, with a cutoff of 450 eV, real-space projectors, Gaussian smearing of 0.05 eV, the Γ point, and the Coulomb kernel cut off across the vacuum. The PAW files are O, Zn, In_d, Ga_d, H, Si_GW and C. Each energy is the difference of two self-consistent total energies, with and without the hole (ΔSCF). The hole is spherical and has no spin, and the rest of the core is frozen. The runs have no spin. The electron leaves the slab. Our own classical correction turns the thin slab, with a hole in every cell, into a thick solid with one hole. It treats the hole as a charge in a layered dielectric (after Komsa and Pasquarello, Phys. Rev. Lett. 110, 095505, 2013), whose permittivity is the slab's own answer to a field in r²SCAN. With a hole the bands' fillings are held, with few or no empty bands, so VASP's warnings of too few bands and of their order are expected. The energy is minimised until a step gains under 3 meV, or for at most 16 steps (twice, if those still gain over 30), in PBEsol from the ground state's orbitals, and then in each other functional from the last one's. That aims at the state which grows out of the ground state, though where the hole pulls an empty level down, electrons can drift into it. Charges are Bader's, from critic2, and count the hole's own. They're only a rough guide to a shift, since a hole makes its atom's basin swell, and the border between two atoms of one element moves easily. So a species' gain of Bader electrons overstates what the hole draws from the slab, most of all where its atom is bonded to the surface. A bond here is a distance within about 0.4 Å of the sum of two covalent radii. For H that is 0.3 Å, so a line's fragment may be named without an H that bridges to the surface.", "scale": "The calculation gives only differences, so each functional is made to match one measured line of each element, which no shift depends on: Si 2p3/2 at 107.1 eV in SiH4 gas (our estimate from the 107.3 eV that Ozaki et al., 2016 give for Si 2p, which we take for the doublet's centre); O 1s at 539.9 eV in H2O gas (as given by Ozaki et al., 2016); C 1s at 290.84 eV in CH4 gas (as given by Wang and Chong, 2025); Zn 2p3/2 at 1021.8 eV from the Fermi level in zinc (as given by the X-Ray Data Booklet), with HSE06 made to match r²SCAN on ZnMe2 gas instead; Ga 2p3/2 at 1116.4 eV from the Fermi level in gallium (as given by the X-Ray Data Booklet), with HSE06 made to match r²SCAN on GaMe3 gas instead; In 3d5/2 at 443.9 eV from the Fermi level in indium (as given by the X-Ray Data Booklet), with HSE06 made to match r²SCAN on InMe3 gas instead. ", "known_errors": "Our lab check was on OH, water and small molecules on oxides, half of them on TiO₂. r²SCAN missed 14 measured shifts between two lines of one element in one sample by 0.30 eV on average, or 11% of their mean size (HSE06 by 0.31 eV and PBEsol by 0.29 eV), and by 1.1 at most, and had the right sign in 14 of the 14 of 0.2 eV or more. It missed 4 distances between lines of unlike elements by 0.34 eV on average, or 0.16% (HSE06 by 0.26 eV and PBEsol by 0.53 eV), and by 0.5 at most. That met our own marks. It had no case like this one, with such a species on this sort of substrate, so these values' errors may be larger. The scale of Zn, Ga and In is set in a metallic crystal, and carries over to other materials less well. On such scales r²SCAN's binding energies of gases were off from measurements by -0.1 to +0.1 eV for Sn, -1.2 to -0.3 eV for Ti, -1.1 to -0.3 eV for Cr, +0.3 to +0.4 eV for Fe and +0.2 to +0.9 eV for Co (at most 0.3%), and no other element was tested. A distance between such a line and another element's has that error too, and shifts between like compounds should be surer. On the molecules by which we chose the PAW files, r²SCAN's shifts differed on average from those of all-electron PySCF, whose whole core relaxes, by 0.18 eV for Si (7%; 6 molecules; 0.11 eV in the final-state part alone), 0.03 eV for O (2%; 8 molecules; 0.05 eV in the final-state part alone), 0.05 eV for C (1%; 10 molecules; 0.03 eV in the final-state part alone), 0.14 eV for Zn (6%; 3 molecules; 0.29 eV in the final-state part alone), 0.04 eV for Ga (2%; 4 molecules; 0.29 eV in the final-state part alone) and 0.04 eV for In (2%; 3 molecules; 0.08 eV in the final-state part alone). In tests on a few insulators and semiconductors, a line moved by 0.03 eV on average and 0.16 at most with the holes twice as far apart, at the same coverage (21 holes, in PBEsol); by 0.03 eV on average and 0.10 at most with a thicker slab (9 holes, in PBEsol); by 0.01 eV on average and 0.08 at most with a finer k-mesh (15 holes, in PBEsol); by 0.03 eV on average and 0.13 at most with a cutoff of 600 eV and exact projectors (9 holes, in r²SCAN). Between our thin slabs of one compound, the distance of the substrate's own lines from each other varies by up to about 0.4 eV (0.7 in SrTiO₃). No shift of a surface species from a free molecule was checked against measurements, and such a one also has the error of the face's vacuum level. The lines are for this coverage, and include the field of the species in the other cells. In three PBEsol tests outside metals, a quarter of the coverage moved a line by 0.14 to 0.37 eV, or 14 to 27% of the species' change to the vacuum level. A line also depends on its structure: bonds 0.02 Å shorter moved one molecule's Hf 4f by 0.22 eV.", "substrate": {"about": "Its own lines are of a hole on one atom near the clean slab's middle, which is only 5 Å under its outermost atoms, moved by their initial-state shifts to the mean of that element's atoms there.", "binding_energy_eV": {"In 3d5/2": {"r²SCAN": 450.38, "HSE06": 450.5, "PBEsol": 450.19}, "Ga 2p3/2": {"r²SCAN": 1123.01, "HSE06": 1123.15, "PBEsol": 1122.76}, "Zn 2p3/2": {"r²SCAN": 1027.16, "HSE06": 1027.3, "PBEsol": 1027.0}, "O 1s": {"r²SCAN": 536.04, "HSE06": 536.05, "PBEsol": 536.09}}, "standard_deviation_of_those_atoms'_levels_in_r²SCAN_eV": {"In": 0.25, "Ga": 0.2, "Zn": 0.23, "O": 0.27}, "electronic_permittivity_in_the_slab's_middle_in_r²SCAN": 4.1, "change_of_the_vacuum_level_from_the_clean_face's_in_r²SCAN_eV": -1.07}, "lines": [{"line": "Si 2p3/2", "atom": "Si1", "which_is": "Si in C6H15O3Si, bonded to 3 O, and to O of the surface", "atoms_like_it_with_itself": 1, "bond_lengths_ang": {"O": [1.61, 1.64, 1.65], "surface O": [1.61]}, "height_over_the_clean_face's_outermost_heavy_atom_ang": -0.3, "binding_energy_eV": {"r²SCAN": 108.26, "HSE06": 108.34, "PBEsol": 107.98}, "shifts": [{"from": "free Si(OEt)4's Si bonded to 4 O", "eV": {"r²SCAN": 0.75, "HSE06": 0.8, "PBEsol": 0.63}, "initial-state_part_in_r²SCAN_eV": 1.85, "final-state_part_in_r²SCAN_eV": -1.1}], "in_r²SCAN": {"bader_charge_without_and_with_the_hole_e": [3.19, 3.39], "species'_gain_of_bader_electrons_with_the_hole": 0.28, "correction_for_the_hole's_images_already_included_eV": 2.86}}, {"line": "O 1s", "atom": "O2", "which_is": "O in C6H15O3Si, bonded to C and Si, and to Zn of the surface", "atoms_like_it_with_itself": 1, "bond_lengths_ang": {"C": [1.46], "Si": [1.65], "surface Zn": [2.1]}, "height_over_the_clean_face's_outermost_heavy_atom_ang": -1.4, "binding_energy_eV": {"r²SCAN": 538.54, "HSE06": 538.59, "PBEsol": 538.49}, "shifts": [{"from": "the substrate's own line", "eV": {"r²SCAN": 2.51, "HSE06": 2.54, "PBEsol": 2.41}, "initial-state_part_in_r²SCAN_eV": 1.46, "final-state_part_in_r²SCAN_eV": 1.05}, {"from": "free Si(OEt)4's O bonded to C and Si", "eV": {"r²SCAN": 0.99, "HSE06": 1.05, "PBEsol": 0.83}, "initial-state_part_in_r²SCAN_eV": 2.41, "final-state_part_in_r²SCAN_eV": -1.42}], "in_r²SCAN": {"bader_charge_without_and_with_the_hole_e": [-1.38, -0.81], "species'_gain_of_bader_electrons_with_the_hole": 0.16, "correction_for_the_hole's_images_already_included_eV": 2.74}}, {"line": "C 1s", "atom": "C3", "which_is": "C in C6H15O3Si, bonded to 2 H, O and C", "atoms_like_it_with_itself": 3, "bond_lengths_ang": {"H": [1.09, 1.1], "O": [1.44], "C": [1.51]}, "height_over_the_clean_face's_outermost_heavy_atom_ang": 2.0, "binding_energy_eV": {"r²SCAN": 292.54, "HSE06": 292.62, "PBEsol": 292.42}, "shifts": [{"from": "free Si(OEt)4's C bonded to 2 H, O and C", "eV": {"r²SCAN": 0.54, "HSE06": 0.58, "PBEsol": 0.44}, "initial-state_part_in_r²SCAN_eV": 1.43, "final-state_part_in_r²SCAN_eV": -0.89}], "in_r²SCAN": {"bader_charge_without_and_with_the_hole_e": [0.56, -0.57], "species'_gain_of_bader_electrons_with_the_hole": 0.13, "range_of_the_like_atoms'_initial-state_shifts_from_this_one_eV": [-0.14, 0.16], "correction_for_the_hole's_images_already_included_eV": 3.18}}, {"line": "O 1s", "atom": "O4", "which_is": "O in C2H5O, bonded to C, and to 2 Zn of the surface", "atoms_like_it_with_itself": 1, "bond_lengths_ang": {"C": [1.43], "surface Zn": [1.92, 1.93]}, "height_over_the_clean_face's_outermost_heavy_atom_ang": 0.1, "binding_energy_eV": {"r²SCAN": 536.99, "HSE06": 536.96, "PBEsol": 537.08}, "shifts": [{"from": "the substrate's own line", "eV": {"r²SCAN": 0.95, "HSE06": 0.91, "PBEsol": 1.0}, "initial-state_part_in_r²SCAN_eV": 0.13, "final-state_part_in_r²SCAN_eV": 0.82}, {"from": "free Si(OEt)4's O bonded to C and Si", "eV": {"r²SCAN": -0.57, "HSE06": -0.58, "PBEsol": -0.58}, "initial-state_part_in_r²SCAN_eV": 1.08, "final-state_part_in_r²SCAN_eV": -1.65}], "in_r²SCAN": {"bader_charge_without_and_with_the_hole_e": [-1.21, -0.73], "species'_gain_of_bader_electrons_with_the_hole": 0.28, "correction_for_the_hole's_images_already_included_eV": 2.87}}, {"line": "O 1s", "atom": "O5", "which_is": "O in C6H15O3Si, bonded to C and Si", "atoms_like_it_with_itself": 2, "bond_lengths_ang": {"C": [1.44], "Si": [1.61]}, "height_over_the_clean_face's_outermost_heavy_atom_ang": 1.2, "binding_energy_eV": {"r²SCAN": 538.33, "HSE06": 538.35, "PBEsol": 538.32}, "shifts": [{"from": "the substrate's own line", "eV": {"r²SCAN": 2.29, "HSE06": 2.31, "PBEsol": 2.23}, "initial-state_part_in_r²SCAN_eV": 0.77, "final-state_part_in_r²SCAN_eV": 1.52}, {"from": "free Si(OEt)4's O bonded to C and Si", "eV": {"r²SCAN": 0.77, "HSE06": 0.81, "PBEsol": 0.66}, "initial-state_part_in_r²SCAN_eV": 1.72, "final-state_part_in_r²SCAN_eV": -0.95}], "in_r²SCAN": {"bader_charge_without_and_with_the_hole_e": [-1.4, -0.78], "species'_gain_of_bader_electrons_with_the_hole": 0.13, "range_of_the_like_atoms'_initial-state_shifts_from_this_one_eV": [0.0, 0.22], "correction_for_the_hole's_images_already_included_eV": 3.05}}, {"line": "C 1s", "atom": "C6", "which_is": "C in C6H15O3Si, bonded to 3 H and C", "atoms_like_it_with_itself": 3, "bond_lengths_ang": {"H": [1.09, 1.09, 1.09], "C": [1.51]}, "height_over_the_clean_face's_outermost_heavy_atom_ang": 0.8, "binding_energy_eV": {"r²SCAN": 290.48, "HSE06": 290.53, "PBEsol": 290.37}, "shifts": [{"from": "free Si(OEt)4's C bonded to 3 H and C", "eV": {"r²SCAN": 0.05, "HSE06": 0.09, "PBEsol": -0.07}, "initial-state_part_in_r²SCAN_eV": 1.14, "final-state_part_in_r²SCAN_eV": -1.09}], "in_r²SCAN": {"bader_charge_without_and_with_the_hole_e": [0.02, -1.11], "species'_gain_of_bader_electrons_with_the_hole": 0.11, "range_of_the_like_atoms'_initial-state_shifts_from_this_one_eV": [-0.15, 0.12], "correction_for_the_hole's_images_already_included_eV": 2.96}}, {"line": "C 1s", "atom": "C7", "which_is": "C in C2H5O, bonded to 2 H, O and C", "atoms_like_it_with_itself": 1, "bond_lengths_ang": {"H": [1.1, 1.1], "O": [1.43], "C": [1.51]}, "height_over_the_clean_face's_outermost_heavy_atom_ang": 1.4, "binding_energy_eV": {"r²SCAN": 291.87, "HSE06": 291.93, "PBEsol": 291.78}, "shifts": [{"from": "free Si(OEt)4's C bonded to 2 H, O and C", "eV": {"r²SCAN": -0.13, "HSE06": -0.11, "PBEsol": -0.2}, "initial-state_part_in_r²SCAN_eV": 0.95, "final-state_part_in_r²SCAN_eV": -1.08}], "in_r²SCAN": {"bader_charge_without_and_with_the_hole_e": [0.64, -0.57], "species'_gain_of_bader_electrons_with_the_hole": 0.17, "correction_for_the_hole's_images_already_included_eV": 3.03}}, {"line": "C 1s", "atom": "C8", "which_is": "C in C2H5O, bonded to 3 H and C", "atoms_like_it_with_itself": 1, "bond_lengths_ang": {"H": [1.09, 1.09, 1.09], "C": [1.51]}, "height_over_the_clean_face's_outermost_heavy_atom_ang": 1.4, "binding_energy_eV": {"r²SCAN": 290.18, "HSE06": 290.23, "PBEsol": 290.11}, "shifts": [{"from": "free Si(OEt)4's C bonded to 3 H and C", "eV": {"r²SCAN": -0.25, "HSE06": -0.21, "PBEsol": -0.34}, "initial-state_part_in_r²SCAN_eV": 0.86, "final-state_part_in_r²SCAN_eV": -1.11}], "in_r²SCAN": {"bader_charge_without_and_with_the_hole_e": [-0.04, -1.12], "species'_gain_of_bader_electrons_with_the_hole": 0.13, "correction_for_the_hole's_images_already_included_eV": 3.03}}, {"line": "Zn 2p3/2", "atom": "Zn9", "which_is": "surface Zn bonded to 3 O, and to O of the species", "atoms_like_it_with_itself": 3, "bond_lengths_ang": {"O": [1.88, 2.0, 2.05], "species O": [1.93]}, "height_over_the_clean_face's_outermost_heavy_atom_ang": -0.7, "binding_energy_eV": {"r²SCAN": 1027.61, "HSE06": 1027.76, "PBEsol": 1027.48}, "shifts": [{"from": "the substrate's own line", "eV": {"r²SCAN": 0.45, "HSE06": 0.46, "PBEsol": 0.48}, "initial-state_part_in_r²SCAN_eV": 0.11, "final-state_part_in_r²SCAN_eV": 0.34}], "in_r²SCAN": {"bader_charge_without_and_with_the_hole_e": [1.34, 1.95], "range_of_the_like_atoms'_initial-state_shifts_from_this_one_eV": [-0.25, 0.33], "correction_for_the_hole's_images_already_included_eV": 2.76}}, {"line": "O 1s", "atom": "O10", "which_is": "surface O bonded to 2 Zn, and to Si of the species", "atoms_like_it_with_itself": 1, "bond_lengths_ang": {"Zn": [1.97, 2.0], "species Si": [1.61]}, "height_over_the_clean_face's_outermost_heavy_atom_ang": -0.6, "binding_energy_eV": {"r²SCAN": 537.37, "HSE06": 537.38, "PBEsol": 537.37}, "shifts": [{"from": "the substrate's own line", "eV": {"r²SCAN": 1.34, "HSE06": 1.34, "PBEsol": 1.28}, "initial-state_part_in_r²SCAN_eV": 0.58, "final-state_part_in_r²SCAN_eV": 0.76}], "in_r²SCAN": {"bader_charge_without_and_with_the_hole_e": [-1.47, -0.87], "correction_for_the_hole's_images_already_included_eV": 2.78}}], "agreement_of_the_functionals": {"shifts_whose_sign_they_agree_on": 12, "shifts_whose_sign_they_disagree_on": 0, "other_shifts_within_0.1_eV_of_zero_in_one_or_more": 1, "their_mean_span": "0.11 eV, or 13% of the shifts' mean size"}, "clean_face's_top_atoms'_binding_energies_in_r²SCAN_eV": ["Zn bonded to 3 O, 3.0 Å deep: 1027.48", "Zn bonded to 3 O, 1.9 Å deep: 1028.13", "O bonded to Ga and In, 0.0 Å deep: 535.19", "O bonded to 2 Ga and Zn, 3.1 Å deep: 536.43", "O bonded to Zn and 2 Ga, 0.9 Å deep: 537.14", "O bonded to Ga, Zn and In, 2.0 Å deep: 536.06", "O bonded to Ga, Zn and In, 2.1 Å deep: 536.50", "O bonded to 3 Ga, 2.8 Å deep: 535.98", "O bonded to 3 Ga, 1.5 Å deep: 537.15", "O bonded to 2 Ga, 0.4 Å deep: 535.70"], "structure": {"about": "In Å, with z along the outward normal. The atoms with lines are numbered, and the rest of the species and the slab's nearest atoms follow.", "cell_ang": [[10.829, 0.0, 0.0], [0.318, 10.751, 0.0], [0.0, 0.0, 25.0]], "atoms": ["Si1 0.00 0.00 0.00", "O2 0.27 -1.18 -1.12", "C3 1.13 -0.86 2.31", "O4 6.43 1.19 0.36", "O5 -0.04 -0.56 1.51", "C6 2.76 2.35 1.08", "C7 6.62 1.76 1.65", "C8 7.63 2.90 1.63", "Zn9 7.56 -0.16 -0.44", "O10 -1.44 0.62 -0.38", "C 0.96 -2.21 2.96", "H 0.92 -3.00 2.21", "H 0.04 -2.25 3.55", "H 1.81 -2.41 3.62", "H 2.03 -0.82 1.70", "H 1.20 -0.07 3.07", "C 1.80 -3.01 -0.58", "C 0.37 -2.59 -0.75", "H 1.82 -4.02 -0.16", "H 2.32 -3.02 -1.54", "H 2.34 -2.33 0.09", "H -0.11 -3.15 -1.54", "H -0.21 -2.74 0.16", "H 8.60 2.53 1.28", "H 7.30 3.71 0.97", "H 7.76 3.32 2.63", "H 6.95 0.97 2.34", "H 5.65 2.13 2.02", "C 1.36 2.20 0.53", "O 1.26 1.01 -0.29", "H 3.46 2.53 0.26", "H 2.80 3.20 1.75", "H 3.08 1.45 1.62", "H 0.64 2.13 1.36", "H 1.09 3.07 -0.08", "O 6.95 -1.94 -0.47", "Zn 5.93 2.16 -1.21", "Zn -1.76 1.49 -2.12", "O 7.23 0.78 -2.23", "Zn 0.64 -0.30 -3.00", "O 3.96 -0.91 -0.11", "O 0.31 -5.65 -0.72", "O 4.14 1.86 -1.92", "O 0.72 -4.36 -3.51", "O -2.92 -4.88 0.28", "O -2.33 -4.16 -2.32", "In -1.16 -3.49 -3.88", "O 3.65 -3.21 -3.90", "Ga 1.19 -5.66 -2.27", "O 6.32 3.96 -1.66", "Ga 3.64 0.15 -1.57", "O 2.50 -0.35 -2.94", "O 3.05 -5.95 -2.13", "Ga 5.14 -1.99 -0.98", "O -0.27 -1.57 -4.15", "In -1.66 -5.84 -0.96", "O 0.90 -7.26 -3.22", "O 5.41 -3.84 -1.28", "Ga 3.71 -1.35 -3.98"]}, "run_times": ["the ground state of a slab in VASP, in PBEsol and then r²SCAN and then HSE06, with its answer to a field (126 atoms): 1,803 s on 16 vCPUs (AMD EPYC).", "a core hole of a slab in VASP, in PBEsol and then r²SCAN and then HSE06, 10 runs (126 atoms): 944 to 1,479 s each on 16 vCPUs (AMD EPYC, Intel Xeon)."]}